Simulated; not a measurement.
{"formula": "VMo2O6", "space_group": "P4_2/mnm", "property": "electric field gradients and quadrupole couplings", "method": {"name": "r²SCAN+U (U = 1 eV on V and 2.7 eV on Mo)", "program": "dft", "known_error": "In our tests on 74 crystals, none a known magnet or with a U, 83 quadrupole couplings lay typically 10% from the measured ones, but small ones can be far off, and in four salts with nearly degenerate d orbitals Fe's Mössbauer splittings were mostly 1.6 to 3 times too large."}, "notes": ["The gradients are for atoms at rest. Vzz is the tensor's principal value of largest size. A coupling is the size of eQVzz/h, for the isotope's tabulated quadrupole moment Q (Stone, IAEA, INDC(NDS)-0833, 2021). A site's number counts its element's sites in the structure's order.", "The gradients are those of the magnetic state, whose order, uneven filling of the orbitals or slight distortion can give a site a gradient or an asymmetry that the structure's symmetry forbids. Where it makes a site's atoms differ, the largest is given. An NQR line leaves out the hyperfine field of that order, which would split it.", "The remaining notes are on the crystal's structure and ground state.", "r²SCAN+U can choose the wrong magnetic order, or give one to a crystal that really has none.", "A U can give moments to a compound with one d electron that really has none, as it does the metal SrVO₃, and VO₂, whose ions really pair."], "caution": "Some of these results are doubtful; see the notes after them.", "structure": {"cell": {"a": 4.587, "c": 9.382}, "sites": [["V", "2a", 0, 0, 0], ["Mo", "4e", 0, 0, 0.333], ["O", "4f", 0.2933, 0.2933, 0], ["O", "8j", 0.3047, 0.3047, 0.3365]], "relaxed_in": "r²SCAN+U (U = 1 eV on V and 2.7 eV on Mo)", "starting_structure": "a calculated one from the Alexandria database"}, "values": {"sites": {"V": {"Vzz_1e21_V_per_m2": 3.91, "asymmetry": 0.25, "Vzz_axis": "at right angles to c (towards a neighbouring O)", "isotope": "51V", "quadrupole_coupling_size_MHz": 4.92, "highest_NQR_line_MHz": 1.05}, "Mo": {"Vzz_1e21_V_per_m2": 11.2, "asymmetry": 0.84, "isotope": "95Mo", "quadrupole_coupling_size_MHz": 5.95, "highest_NQR_line_MHz": 1.61}, "O1": {"Vzz_1e21_V_per_m2": -2.07, "asymmetry": 0.45, "isotope": "17O", "quadrupole_coupling_size_MHz": 1.28, "highest_NQR_line_MHz": 0.37}, "O2": {"Vzz_1e21_V_per_m2": 1.04, "asymmetry": 0.78, "isotope": "17O", "quadrupole_coupling_size_MHz": 0.644, "highest_NQR_line_MHz": 0.177}}}, "ground_state": {"method": "r²SCAN+U", "program": "dft", "energy_above_hull_meV_per_atom": 11, "magnetic_order": "ferromagnetic"}, "notes_on_the_results": {"notes": ["By Löwdin's projections, V's d orbitals hold 3.15 electrons, and dxy + dx²−y² − (dxz + dyz)/2 − dz² is +0.48, with z along the axis of Vzz. These counts move charge from anions to cations, so they compare only between sites with like neighbours, and to about 0.03 electron. A positive imbalance makes Vzz more positive, but uneven p orbitals, which aren't counted, often outweigh it.", "At Mo, O1 and O2, a coarser mesh of k-points may change the gradient by up to a quarter, or by 0.04 × 10²¹ V/m² where it is small.", "Where the asymmetry is near 1, Vzz's sign and axis say little.", "The remaining notes are on the crystal's structure and ground state.", "The gap depends on the magnetic order: on the k-points of the final runs in r²SCAN+U, an order with opposed spins at +17.0 meV per V or Mo atom has a gap of about 0.4 eV, where the given order has none.", "The electrons with a U may settle in several states, and this is the lowest that a search found in this cell.", "The crystal comes out as a metal with its U, which suits insulators: a U favours moments, and an order of charges or orbitals that would open a gap can be missed.", "A U works against bonds between atoms of Mo or W, and favours moments in their place: in our tests with r²SCAN, it removed the pairs of MoO₂'s measured structure, and took the real La₂Mo₂O₇ from 9 to 67 meV per atom above the hull. Here such atoms have moments and lie near enough to bond, so those moments, the structure and any gap may be false, and the crystal may seem more stable than it is."]}, "run_times": {"this_property": ["r²SCAN+U single point with electric field gradients, 2 runs (18 atoms, spin-polarised): 19 s (432 k-points) and 33 s (968 k-points) on 16 vCPUs (AMD EPYC).", "r²SCAN+U single point (18 atoms, 432 k-points, spin-polarised): 55 s on 16 vCPUs (Intel Xeon).", "Together these used 29 vCPU-minutes."]}}